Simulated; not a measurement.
{"material": "VPt₂ on 3C-SiC(001)", "family": "contacts to silicon carbide", "design": {"semiconductor": "3C-SiC", "face": "(001)", "contact": "VPt2"}, "name": "VPt₂ on 3C-SiC(001)", "semiconductor": "3C-SiC", "semiconductor_face": "(001)", "contact": "VPt2", "contact_structure": "relaxed from COD 1538092", "contact_space_group": "Immm", "spin": "none, so any magnetic order is left out", "terminating_element": null, "segregated_element": null, "method": "Periodic cells of alternating semiconductor and contact, each with two interfaces and its own orientation of the contact, which takes the strain. The learned potential PET-MAD chose each cell's endings and arrangement. Our DFT code then relaxed all but the semiconductor's middle in r²SCAN (PAW, 480 eV). A barrier joins r²SCAN's Fermi level to the bulk's HSE06 band edges through the electrostatic potential in that middle, with spin–orbit coupling in the valence edge. It and the interface energy are means of the cell's two interfaces. The interface energy is against the bulk semiconductor and the strained contact, whose strain energy is the learned potential's, at the chemical potentials given, which are in the middle of any range that is left free, and against the pure element for any added atoms. That with no reservoir has each cell at the potentials that favour it least, of those that the two crystals allow. A relaxation has settled once its forces are under 0.12 eV/Å and the next step promises under 0.03 eV, or once they are under 0.35 eV/Å and two steps have gained under 0.03 eV.", "check_against_measurements": {"summary": "This method failed its comparison with measurements on such contacts. Against 8 published barriers of cleanly laid or reacted contacts on bare 6H-SiC, it was 0.39 eV off (root mean square), and 0.18 eV too high on average. Seven more, on oxygen-covered 3C-SiC, were 0.71 eV too low. Over all 15, the difference between two contacts was 0.51 eV off, which is worse than the 0.41 eV of predicting none, and had the right sign in only 12 of 23 pairs that differ by 0.2 eV or more. Most compounds, and interface energies, are unchecked. The calculated gaps are 0.11 to 0.14 eV under the measured ones in Hara's thesis (Kyoto University). So these values are this method's, and aren't known to be a real contact's.", "properties": {}}, "notes": ["with one cell, the barrier is that of the arrangement found, and another search could give a different one", "every interface is clean and at 0 K; the search lets the outer 3 to 4 Å of each crystal mix, which for a reactive metal can take up most or all of the contact, as that may be only 11 Å thick", "the search is short and can miss the lowest arrangement, and the barriers have no image lowering or band bending", "the k-mesh is shifted to leave out the zone's centre, so states at a band's very edge aren't sampled; a negative barrier means that the Fermi level lies in the band, and its size is rough", "VASP supplied the band edges' small steps from the k-mesh to the true extrema, and the spin–orbit shift"], "electron_barrier_eV": 0.51, "hole_barrier_eV": 1.71, "hse06_band_gap_eV": 2.22, "interface_energy_J_per_m2": 1.4, "interface_energy_with_no_reservoir_J_per_m2": 1.96, "values_are": "means over the cells", "cells_without_a_result": 0, "barrier_standard_error_eV": 0.27, "barrier_standard_error_is": "from the 0.27 eV by which such a contact's cells usually scatter", "chemical_potentials_against_the_elements_eV": {"Si": -0.36, "C": -0.36, "V": -0.9, "Pt": -0.45}, "cells": [{"contact_face": "(011)", "contact_strains_percent": [6.7, -5.2], "area_angstrom2": 37.9, "formula": "C36Pt26Si41V12", "electron_barrier_eV": 0.51, "hole_barrier_eV": 1.71, "interface_energy_J_per_m2": 1.4, "rough_electron_barriers_at_the_semiconductors_upper_and_lower_faces_from_the_field_in_its_middle_eV": [0.6, 0.42], "k_mesh": [4, 4, 1], "largest_force_eV_per_angstrom": 0.058, "relaxation_settled": true, "thickest_mixed_layer_angstrom": 0.0, "contact_atoms": 38, "contact_atoms_over_3.6_angstrom_from_the_semiconductors": 29, "structure_from_the_learned_potential": {"lattice_angstrom": [[6.157, 0.0, 0.0], [0.0, 6.157, 0.0], [2.317, 2.975, 37.069]], "species": ["Pt", "Pt", "Pt", "V", "V", "V", "Pt", "Pt", "Pt", "Pt", "Si", "Si", "Si", "Si", "Si", "C", "C", "C", "C", "Si", "Si", "Si", "Si", "C", "C", "C", "C", "Si", "Si", "Si", "Si", "C", "C", "C", "C", "Si", "Si", "Si", "Si", "C", "C", "C", "C", "Si", "Si", "Si", "Si", "C", "C", "C", "C", "Si", "Si", "Si", "Si", "C", "C", "C", "C", "Si", "Si", "Si", "Si", "C", "C", "C", "C", "Si", "Si", "Si", "Si", "C", "C", "C", "C", "Si", "Si", "Si", "Si", "C", "C", "C", "C", "Si", "Si", "Si", "Si", "Pt", "Pt", "Pt", "Pt", "V", "V", "V", "Pt", "Pt", "Pt", "Pt", "Pt", "Pt", "V", "V", "V", "Pt", "Pt", "Pt", "Pt", "Pt", "Pt", "V", "V", "V", "Pt", "Pt", "Pt"], "cartesian_positions_angstrom": [[5.027, 1.245, -15.124], [2.859, 3.43, -15.065], [0.876, 5.414, -14.907], [2.57, 1.015, -14.291], [4.59, 5.092, -14.255], [0.524, 2.963, -14.222], [4.309, 2.618, -12.89], [0.395, 1.323, -12.198], [2.97, 4.859, -12.202], [0.085, 4.646, -12.2], [2.846, 1.013, -11.938], [4.615, 4.643, -10.47], [4.729, 1.565, -10.457], [1.526, 4.643, -10.335], [1.471, 1.528, -10.17], [4.623, 3.1, -9.34], [4.628, 0.008, -9.314], [1.539, 3.108, -9.229], [1.524, 6.129, -9.171], [3.107, 3.087, -8.187], [3.106, 6.157, -8.173], [6.132, 3.097, -8.173], [6.125, 6.149, -8.151], [3.092, 1.547, -7.096], [3.098, 4.617, -7.088], [6.141, 1.549, -7.088], [6.139, 4.616, -7.07], [1.54, 1.545, -6.002], [1.543, 4.618, -5.997], [4.616, 1.545, -5.983], [4.615, 4.616, -5.973], [1.54, 0.003, -4.912], [1.54, 3.08, -4.908], [4.617, 0.003, -4.898], [4.616, 3.078, -4.893], [3.079, 3.079, -3.81], [3.079, 0.0, -3.81], [6.157, 3.079, -3.81], [6.157, 0.0, -3.81], [3.079, 4.618, -2.721], [3.079, 1.539, -2.721], [6.157, 4.618, -2.721], [6.157, 1.539, -2.721], [4.618, 1.539, -1.633], [4.618, 4.618, -1.633], [1.539, 1.539, -1.633], [1.539, 4.618, -1.633], [4.618, 3.079, -0.544], [4.618, 0.0, -0.544], [1.539, 3.079, -0.544], [1.539, 0.0, -0.544], [0.0, 0.0, 0.544], [0.0, 3.079, 0.544], [3.079, 0.0, 0.544], [3.079, 3.079, 0.544], [0.0, 1.539, 1.633], [0.0, 4.618, 1.633], [3.079, 1.539, 1.633], [3.079, 4.618, 1.633], [1.539, 4.618, 2.721], [1.539, 1.539, 2.721], [4.618, 4.618, 2.721], [4.618, 1.539, 2.721], [1.539, 0.0, 3.81], [1.539, 3.079, 3.81], [4.618, 0.0, 3.81], [4.618, 3.079, 3.81], [3.079, 3.076, 4.893], [3.079, -0.002, 4.902], [6.157, 3.077, 4.897], [6.158, -0.003, 4.9], [3.078, 4.607, 5.99], [6.154, 1.539, 5.992], [3.079, 1.546, 5.993], [0.003, 4.613, 5.996], [1.536, 1.545, 7.075], [4.616, 4.603, 7.074], [4.619, 1.541, 7.084], [1.546, 4.607, 7.085], [1.557, 0.008, 8.149], [4.597, 6.14, 8.148], [4.638, 3.08, 8.194], [1.524, 3.067, 8.196], [6.151, 6.133, 9.176], [3.088, 3.047, 9.257], [3.085, 0.036, 9.3], [0.002, 3.089, 9.363], [2.674, 4.589, 10.92], [0.015, 1.404, 11.019], [3.388, 1.568, 11.054], [0.007, 4.759, 11.088], [4.056, 4.994, 12.851], [1.839, 0.853, 12.875], [5.839, 3.022, 12.948], [1.508, 4.644, 13.616], [3.514, 2.609, 13.698], [5.608, 0.548, 13.667], [3.176, 0.156, 14.99], [5.206, 4.292, 15.061], [1.112, 2.246, 14.971], [4.92, 1.889, 16.148], [0.788, 6.03, 16.153], [2.821, 3.988, 16.159], [0.48, 3.635, 17.29], [2.529, 1.595, 17.252], [4.564, 5.707, 17.309], [2.123, 5.325, 18.43], [4.187, 3.255, 18.42], [0.098, 1.2, 18.43], [3.861, 0.898, 19.569], [5.93, 4.992, 19.576], [1.824, 2.933, 19.558], [5.579, 2.617, 20.686], [1.504, 0.574, 20.738], [3.555, 4.668, 20.68]]}, "structure_relaxed_in_r2scan": {"lattice_angstrom": [[6.157, 0.0, 0.0], [0.0, 6.157, 0.0], [2.286, 2.966, 37.112]], "species": ["Pt", "Pt", "Pt", "V", "V", "V", "Pt", "Pt", "Pt", "Pt", "Si", "Si", "Si", "Si", "Si", "C", "C", "C", "C", "Si", "Si", "Si", "Si", "C", "C", "C", "C", "Si", "Si", "Si", "Si", "C", "C", "C", "C", "Si", "Si", "Si", "Si", "C", "C", "C", "C", "Si", "Si", "Si", "Si", "C", "C", "C", "C", "Si", "Si", "Si", "Si", "C", "C", "C", "C", "Si", "Si", "Si", "Si", "C", "C", "C", "C", "Si", "Si", "Si", "Si", "C", "C", "C", "C", "Si", "Si", "Si", "Si", "C", "C", "C", "C", "Si", "Si", "Si", "Si", "Pt", "Pt", "Pt", "Pt", "V", "V", "V", "Pt", "Pt", "Pt", "Pt", "Pt", "Pt", "V", "V", "V", "Pt", "Pt", "Pt", "Pt", "Pt", "Pt", "V", "V", "V", "Pt", "Pt", "Pt"], "cartesian_positions_angstrom": [[5.038, 1.193, -15.096], [2.836, 3.394, -15.1], [0.883, 5.368, -14.901], [2.536, 0.975, -14.252], [4.571, 5.068, -14.233], [0.557, 2.93, -14.175], [4.34, 2.728, -12.979], [0.346, 1.33, -12.177], [2.938, 4.947, -12.25], [0.128, 4.663, -12.211], [2.866, 1.122, -11.943], [4.61, 4.625, -10.514], [4.738, 1.543, -10.45], [1.542, 4.64, -10.34], [1.467, 1.531, -10.179], [4.618, 3.092, -9.348], [4.625, -0.012, -9.322], [1.539, 3.11, -9.233], [1.531, 6.13, -9.179], [3.108, 3.081, -8.191], [3.109, 6.15, -8.176], [6.129, 3.097, -8.181], [6.127, 6.14, -8.162], [3.093, 1.542, -7.095], [3.098, 4.611, -7.085], [6.14, 1.544, -7.095], [6.139, 4.613, -7.07], [1.539, 1.542, -6.008], [1.542, 4.616, -6.001], [4.616, 1.543, -5.988], [4.615, 4.613, -5.976], [1.54, 0.001, -4.911], [1.54, 3.077, -4.908], [4.617, 0.002, -4.898], [4.617, 3.076, -4.892], [3.079, 3.079, -3.81], [3.079, 0.0, -3.81], [6.157, 3.079, -3.81], [6.157, 0.0, -3.81], [3.079, 4.618, -2.721], [3.079, 1.539, -2.721], [6.157, 4.618, -2.721], [6.157, 1.539, -2.721], [4.618, 1.539, -1.633], [4.618, 4.618, -1.633], [1.539, 1.539, -1.633], [1.539, 4.618, -1.633], [4.618, 3.079, -0.544], [4.618, 0.0, -0.544], [1.539, 3.079, -0.544], [1.539, 0.0, -0.544], [0.0, 0.0, 0.544], [0.0, 3.079, 0.544], [3.079, 0.0, 0.544], [3.079, 3.079, 0.544], [0.0, 1.539, 1.633], [0.0, 4.618, 1.633], [3.079, 1.539, 1.633], [3.079, 4.618, 1.633], [1.539, 4.618, 2.721], [1.539, 1.539, 2.721], [4.618, 4.618, 2.721], [4.618, 1.539, 2.721], [1.539, 0.0, 3.81], [1.539, 3.079, 3.81], [4.618, 0.0, 3.81], [4.618, 3.079, 3.81], [3.079, 3.081, 4.898], [3.079, 0.001, 4.904], [6.157, 3.082, 4.9], [6.157, 0.0, 4.902], [3.08, 4.614, 5.992], [6.153, 1.544, 5.99], [3.081, 1.549, 5.993], [0.004, 4.618, 5.996], [1.536, 1.551, 7.075], [4.618, 4.614, 7.081], [4.619, 1.551, 7.086], [1.546, 4.62, 7.089], [1.55, 0.018, 8.157], [4.604, 6.155, 8.155], [4.63, 3.088, 8.194], [1.532, 3.08, 8.187], [6.147, 6.148, 9.205], [3.081, 3.063, 9.271], [3.086, 0.052, 9.288], [0.006, 3.077, 9.33], [2.73, 4.634, 10.949], [0.034, 1.451, 11.045], [3.326, 1.566, 11.058], [0.04, 4.712, 11.069], [4.124, 4.948, 12.847], [1.846, 0.834, 12.904], [5.791, 3.002, 12.996], [1.492, 4.625, 13.587], [3.494, 2.605, 13.708], [5.62, 0.526, 13.676], [3.188, 0.112, 14.981], [5.189, 4.281, 15.088], [1.112, 2.242, 14.972], [4.955, 1.815, 16.194], [0.751, 6.031, 16.184], [2.77, 3.993, 16.193], [0.464, 3.591, 17.328], [2.514, 1.576, 17.243], [4.534, 5.671, 17.361], [2.086, 5.312, 18.462], [4.161, 3.209, 18.479], [0.086, 1.158, 18.477], [3.832, 0.862, 19.592], [5.909, 4.938, 19.626], [1.795, 2.901, 19.594], [5.55, 2.583, 20.751], [1.499, 0.528, 20.781], [3.523, 4.621, 20.738]]}}], "notes_on_the_results": {"notes": ["the search could add or remove atoms at the chemical potentials given, as if from a reservoir, and the interface energy includes what that gained; had the two crystals been their only source, with pure elements left over, the same cells would give 1.96 J/m², or less if those elements reacted in turn"]}, "run_times": ["structure search with the learned potential PET-MAD (115 atoms): 440 s on 16 vCPUs (Intel Xeon).", "r²SCAN relaxation in our DFT code (115 atoms): 173 s on 16 vCPUs (Intel Xeon).", "r²SCAN single point in our DFT code (115 atoms): 276 s on 16 vCPUs (AMD EPYC)."]}